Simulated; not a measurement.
{"material": "amorphous Ti₀.₉Al₀.₁O₁.₉₅ on Ga₂AsSb", "family": "amorphous insulators on silicon, germanium and other cubic channels", "design": {"channel": "Ga2AsSb", "host": "Ti", "guest": "Al", "share": 0.1, "nitrogen": 0}, "what": "one cell of amorphous Ti₀.₉Al₀.₁O₁.₉₅", "formula": "Al4Ti32O70", "method": "Quenched from the melt with the learned potential PET-MAD, which also gave the vibrations, and relaxed with its cell in r²SCAN (our DFT code). The gap with vibrations is from one snapshot, so its difference from the gap at rest is noisy. A gap is at Γ. It passes over one filled level for every 20 anions, and up to as many empty ones that are spread over fewer than ten atoms. The number of empty levels that are passed over is 0 in r²SCAN, 0 in HSE06, and in dielectric-dependent PBE0 0 at rest and 4 in the snapshot. So those four gaps may not all end on the same level. With no empty level passed over in each, and the same filled ones, the gaps would be 3.37, 4.55, 5.06 and 4.52 eV. Our DFT code is version 0.2.0, and VASP is version 6.6.1, in our patched build r10. PET-MAD gives forces in two ways, as the gradient of its energy and by a quicker direct prediction, which needn't agree with it. This cell was quenched with the gradient, and the glasses in the method's own check against measurements with the direct forces. The optical permittivity is from r²SCAN in VASP.", "check_against_measurements": {"summary": "This method failed its check, against internal photoemission from one group on 12 channels and photoemission from seven groups on silicon. Between channels, a change in the insulator's conduction edge over the channel's valence edge was 0.68 eV off (root mean square), where 0.5 was allowed and predicting no change gives 0.70. A change of insulator was 0.69 eV off for electrons, against 0.64, and 0.87 for holes, against 0.92. Without silica, both were about twice as far off as predicting no change. Against internal photoemission, the conduction edges of insulators other than silica lay 0.5 eV too low on silicon, on average, and 0.5 eV too high on germanium. Barriers for holes were 0.7 eV too high on average, and Al₂O₃'s and HfO₂'s on silicon 0.9 to 2.3 eV too high. Nine of the alloy channels weren't compared, SiGe among them. The channel's gap, which the barrier for electrons subtracts, is unchecked, as are the density, the permittivity and the bonds.", "properties": {}}, "caveats": ["By our own rule, a cell is partly crystallised if its cations' strongest Bragg peak is over half a perfect crystal's. Glassy ones have 0.15 to 0.4 of it, and some lie between.", "The hybrid's gaps of these glasses can miss those of real films by about 2 eV either way. Silica's is 9.9 eV against a measured 8.9 (Afanas'ev and Stesmans, 2000)."], "quench_ps": 14.4, "partly_crystallised": false, "density_g_cm3": 3.387, "optical_permittivity_zz": 4.472, "gap_ev": {"r2scan": 3.368, "hse06": 4.549, "dielectric_dependent_pbe0": 5.063, "dielectric_dependent_pbe0_with_vibrations": 4.766}, "cations": {"Al": {"anions_around": 4.25, "median_bond_angstrom": 1.775}, "Ti": {"anions_around": 5.375, "median_bond_angstrom": 1.922}}, "largest_force_left_ev_angstrom": 0.028, "structure_from_learned_potential": {"lattice_angstrom": [[11.059, 0.0, 0.0], [0.0, 11.059, 0.0], [0.0, 0.0, 11.059]], "sites_fractional": [["Ti", 0.5039, 0.9416, 0.8829], ["Ti", 0.1317, 0.1721, 0.5762], ["Al", 0.7326, 0.0081, 0.0476], ["O", 0.514, 0.2938, 0.699], ["O", 0.5657, 0.5979, 0.3938], ["Ti", 0.4971, 0.6403, 0.7645], ["O", 0.305, 0.7527, 0.4915], ["Ti", 0.0515, 0.4855, 0.0425], ["O", 0.165, 0.0996, 0.9708], ["O", 0.875, 0.9911, 0.7562], ["O", 0.0635, 0.578, 0.8703], ["O", 0.8536, 0.4001, 0.8362], ["O", 0.5957, 0.7554, 0.587], ["Ti", 0.4302, 0.1254, 0.6271], ["O", 0.5232, 0.0422, 0.7465], ["O", 0.5594, 0.3545, 0.9621], ["O", 0.1396, 0.3433, 0.1232], ["O", 0.0501, 0.8415, 0.8575], ["O", 0.9475, 0.1533, 0.9664], ["Ti", 0.0207, 0.0237, 0.0416], ["O", 0.0918, 0.3652, 0.9065], ["Ti", 0.8259, 0.2623, 0.9477], ["O", 0.7296, 0.1923, 0.836], ["O", 0.3582, 0.9963, 0.5458], ["O", 0.4172, 0.6081, 0.6147], ["Ti", 0.7774, 0.2757, 0.2142], ["Ti", 0.7785, 0.0796, 0.4737], ["Ti", 0.2426, 0.6672, 0.6315], ["O", 0.7945, 0.6427, 0.4989], ["Al", 0.5444, 0.4268, 0.103], ["Ti", 0.8254, 0.8402, 0.2283], ["O", 0.1574, 0.9002, 0.0607], ["O", 0.4107, 0.529, 0.8431], ["O", 0.7188, 0.1696, 0.3496], ["O", 0.509, 0.0677, 0.2837], ["O", 0.3794, 0.2848, 0.3346], ["Ti", 0.3041, 0.0286, 0.0751], ["O", 0.3167, 0.9479, 0.2261], ["O", 0.8473, 0.6724, 0.7764], ["Ti", 0.7431, 0.8145, 0.5206], ["Ti", 0.9586, 0.6571, 0.556], ["O", 0.8333, 0.3767, 0.0773], ["O", 0.9515, 0.5144, 0.6476], ["O", 0.4726, 0.9922, 0.053], ["Ti", 0.482, 0.7031, 0.4838], ["Ti", 0.9548, 0.6932, 0.8917], ["O", 0.991, 0.8028, 0.2428], ["Ti", 0.4602, 0.3694, 0.8402], ["O", 0.8765, 0.9313, 0.0674], ["O", 0.9249, 0.2423, 0.2585], ["Ti", 0.321, 0.906, 0.4207], ["O", 0.7443, 0.179, 0.6064], ["O", 0.6721, 0.9149, 0.1633], ["O", 0.3292, 0.2836, 0.89], ["O", 0.1672, 0.5749, 0.0979], ["Ti", 0.2347, 0.3032, 0.2743], ["Ti", 0.6909, 0.4972, 0.4345], ["O", 0.2065, 0.4588, 0.3234], ["O", 0.9047, 0.6171, 0.029], ["O", 0.655, 0.5406, 0.0976], ["O", 0.4639, 0.7557, 0.1601], ["O", 0.8993, 0.8268, 0.5799], ["O", 0.7278, 0.4287, 0.5992], ["Ti", 0.1102, 0.5817, 0.2795], ["O", 0.5315, 0.1633, 0.5104], ["Ti", 0.7892, 0.5079, 0.7354], ["Ti", 0.3437, 0.6501, 0.1303], ["O", 0.0867, 0.7407, 0.6403], ["O", 0.053, 0.0442, 0.2028], ["O", 0.2989, 0.1855, 0.1283], ["O", 0.5175, 0.7885, 0.8451], ["O", 0.0483, 0.6244, 0.429], ["Ti", 0.0034, 0.904, 0.6964], ["O", 0.3028, 0.718, 0.9846], ["Ti", 0.5333, 0.2192, 0.3342], ["Al", 0.016, 0.1372, 0.3284], ["O", 0.3262, 0.9574, 0.8966], ["Ti", 0.7229, 0.0551, 0.7479], ["O", 0.5923, 0.312, 0.2049], ["Ti", 0.14, 0.8675, 0.2383], ["O", 0.1931, 0.5092, 0.6721], ["O", 0.941, 0.0912, 0.4607], ["O", 0.2272, 0.7191, 0.2532], ["Ti", 0.0699, 0.4344, 0.7432], ["O", 0.7464, 0.163, 0.0823], ["O", 0.1451, 0.2082, 0.3919], ["Ti", 0.5076, 0.9111, 0.2132], ["O", 0.9829, 0.5096, 0.2068], ["O", 0.2867, 0.7555, 0.7561], ["O", 0.101, 0.0205, 0.6485], ["O", 0.5957, 0.3617, 0.4427], ["O", 0.0572, 0.2867, 0.66], ["O", 0.4811, 0.8451, 0.3773], ["O", 0.7771, 0.6933, 0.2369], ["Al", 0.6294, 0.2943, 0.5861], ["O", 0.7719, 0.445, 0.3001], ["O", 0.1581, 0.9295, 0.3903], ["Ti", 0.2278, 0.8257, 0.8989], ["O", 0.674, 0.9735, 0.9046], ["O", 0.7083, 0.9631, 0.5912], ["O", 0.2802, 0.2027, 0.6255], ["Ti", 0.2017, 0.2597, 0.9877], ["O", 0.7766, 0.9041, 0.3801], ["O", 0.6344, 0.5557, 0.7771], ["Ti", 0.8005, 0.5449, 0.1533], ["O", 0.4071, 0.5016, 0.13]]}, "structure_after_r2scan": {"lattice_angstrom": [[11.274, 0.128, 0.186], [0.128, 10.961, 0.099], [0.186, 0.099, 10.956]], "sites_fractional": [["Ti", 0.5004, 0.9404, 0.8847], ["Ti", 0.1603, 0.1685, 0.5807], ["Al", 0.732, 0.0104, 0.0466], ["O", 0.518, 0.2908, 0.701], ["O", 0.5765, 0.6104, 0.395], ["Ti", 0.5074, 0.6452, 0.7541], ["O", 0.3057, 0.7611, 0.4928], ["Ti", 0.0545, 0.486, 0.0382], ["O", 0.1657, 0.1008, 0.9734], ["O", 0.8787, 0.9867, 0.7568], ["O", 0.0646, 0.5734, 0.8645], ["O", 0.8524, 0.4028, 0.8338], ["O", 0.5869, 0.7563, 0.5941], ["Ti", 0.4303, 0.1322, 0.6309], ["O", 0.5126, 0.0395, 0.746], ["O", 0.5702, 0.3612, 0.9606], ["O", 0.1406, 0.3416, 0.1239], ["O", 0.0521, 0.8404, 0.8533], ["O", 0.9496, 0.1556, 0.9646], ["Ti", 0.0208, 0.0259, 0.0426], ["O", 0.097, 0.3603, 0.9019], ["Ti", 0.8252, 0.2633, 0.9461], ["O", 0.7371, 0.1915, 0.8361], ["O", 0.332, 0.0298, 0.5333], ["O", 0.418, 0.609, 0.6103], ["Ti", 0.778, 0.2757, 0.2168], ["Ti", 0.7674, 0.0683, 0.4706], ["Ti", 0.2481, 0.6671, 0.6315], ["O", 0.7935, 0.6363, 0.519], ["Al", 0.5505, 0.4348, 0.1015], ["Ti", 0.8201, 0.8413, 0.2302], ["O", 0.1555, 0.8967, 0.0625], ["O", 0.4222, 0.5321, 0.8378], ["O", 0.7121, 0.1663, 0.3471], ["O", 0.5051, 0.0742, 0.2753], ["O", 0.3744, 0.2821, 0.3382], ["Ti", 0.2984, 0.0238, 0.0776], ["O", 0.3085, 0.9469, 0.2334], ["O", 0.8574, 0.6736, 0.765], ["Ti", 0.7414, 0.8065, 0.5311], ["Ti", 0.9623, 0.6587, 0.5575], ["O", 0.8324, 0.3779, 0.0769], ["O", 0.9608, 0.5071, 0.6423], ["O", 0.4646, 0.9888, 0.0542], ["Ti", 0.482, 0.7114, 0.4828], ["Ti", 0.9577, 0.6926, 0.8827], ["O", 0.9827, 0.8129, 0.2476], ["Ti", 0.4673, 0.3708, 0.8439], ["O", 0.8748, 0.938, 0.0706], ["O", 0.922, 0.2416, 0.2636], ["Ti", 0.3108, 0.9182, 0.42], ["O", 0.7404, 0.1702, 0.6054], ["O", 0.6683, 0.9153, 0.163], ["O", 0.3412, 0.2868, 0.9045], ["O", 0.1669, 0.5719, 0.0923], ["Ti", 0.2335, 0.2928, 0.2749], ["Ti", 0.6922, 0.497, 0.4368], ["O", 0.198, 0.4484, 0.326], ["O", 0.9055, 0.6218, 0.025], ["O", 0.6581, 0.5485, 0.0951], ["O", 0.4575, 0.7574, 0.1695], ["O", 0.902, 0.828, 0.5722], ["O", 0.734, 0.4174, 0.5954], ["Ti", 0.1071, 0.5726, 0.2746], ["O", 0.5342, 0.1619, 0.5091], ["Ti", 0.7967, 0.5067, 0.7228], ["Ti", 0.344, 0.6534, 0.1336], ["O", 0.0885, 0.7379, 0.6359], ["O", 0.0548, 0.0466, 0.2036], ["O", 0.2938, 0.1788, 0.1345], ["O", 0.5168, 0.7866, 0.8461], ["O", 0.0387, 0.6267, 0.4198], ["Ti", 0.0068, 0.9013, 0.6879], ["O", 0.3071, 0.7188, 0.9851], ["Ti", 0.5303, 0.2226, 0.3338], ["Al", 0.0124, 0.134, 0.334], ["O", 0.3251, 0.956, 0.8972], ["Ti", 0.7305, 0.0514, 0.7506], ["O", 0.5937, 0.3189, 0.2071], ["Ti", 0.132, 0.8648, 0.2444], ["O", 0.2, 0.5055, 0.666], ["O", 0.923, 0.0702, 0.4499], ["O", 0.2173, 0.7132, 0.2522], ["Ti", 0.0786, 0.4286, 0.7359], ["O", 0.7466, 0.1649, 0.0833], ["O", 0.1427, 0.1971, 0.3963], ["Ti", 0.5063, 0.9145, 0.2153], ["O", 0.9821, 0.5069, 0.2011], ["O", 0.2833, 0.7585, 0.7541], ["O", 0.1042, 0.0208, 0.6468], ["O", 0.5923, 0.3679, 0.4456], ["O", 0.0672, 0.2811, 0.6509], ["O", 0.4761, 0.86, 0.3836], ["O", 0.7819, 0.6917, 0.2389], ["Al", 0.6315, 0.2905, 0.5848], ["O", 0.7721, 0.4447, 0.2996], ["O", 0.1488, 0.9232, 0.3974], ["Ti", 0.2272, 0.8266, 0.9006], ["O", 0.6686, 0.9752, 0.9066], ["O", 0.7075, 0.9533, 0.6049], ["O", 0.2902, 0.2209, 0.6512], ["Ti", 0.2046, 0.2606, 0.9885], ["O", 0.7586, 0.8951, 0.3859], ["O", 0.645, 0.5642, 0.7653], ["Ti", 0.8012, 0.5453, 0.1478], ["O", 0.4112, 0.5041, 0.1322]]}, "run_times": ["r²SCAN and HSE06 on the channel's crystal in our DFT code (8 atoms): 91 s on 16 vCPUs (AMD EPYC).", "melt and quench of the insulator on the channel with PET-MAD, 10 runs (262 atoms): 680 to 1,458 s each on 16 vCPUs (AMD EPYC, Intel Xeon).", "r²SCAN relaxation of the stack in our DFT code, 10 runs (262 atoms): 291 to 994 s each on 16 vCPUs (AMD EPYC, Intel Xeon).", "melt, quench and vibrations of the glass with PET-MAD, on its energy's gradient, 6 runs (106 atoms): 1,972 to 2,192 s each on 4 vCPUs (Intel Xeon).", "r²SCAN relaxation of the glass in our DFT code, 6 runs (106 atoms): 150 to 600 s each on 16 vCPUs (AMD EPYC).", "levels of the glass in our DFT code, once with HSE06 and twice with dielectric-dependent PBE0, 6 runs (106 atoms): 259 to 404 s each on 16 vCPUs (AMD EPYC)."]}